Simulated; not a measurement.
{"formula": "Ba6IrP2Br3", "space_group": "C2/m", "property": "Bader charges", "method": {"name": "r²SCAN+rVV10, with Bader's analysis of the density", "program": "our DFT code", "known_error": "In our tests on over 100 crystals, our DFT code's and VASP's mean charges of an element differed by 0.01 e in the median, and by about 0.3 e at most, in perchlorates, where our DFT code's match a calculation with all the electrons."}, "notes": ["A Bader charge is not an oxidation state: in a salt it's usually smaller, and in an alloy it also counts how the atoms share the space.", "Our own script averages the atoms' charges, and gives any maximum of the density on a bond between two like atoms of a non-metal or metalloid to those atoms.", "The values leave out spin–orbit coupling.", "The remaining notes are on the crystal's structure and ground state.", "In our tests on compounds of Rh, Ir, Pd, Pt or Au with oxygen or a halogen, the gap in r²SCAN+rVV10 was typically 30 to 50% narrower than HSE06's, which may itself be too wide."], "structure": {"cell": {"a": 7.955, "b": 13.778, "c": 8.254, "beta": 108.76}, "sites": [["Ba", "4i", 0.2528, 0, 0.789], ["Ba", "8j", 0.2321, 0.1617, 0.2112], ["Ir", "2a", 0, 0, 0], ["P", "4g", 0, 0.3335, 0], ["Br", "2d", 0, 0.5, 0.5], ["Br", "4h", 0, 0.1686, 0.5]], "relaxed_in": "r²SCAN+rVV10", "starting_structure": "a calculated one from the Alexandria database"}, "values": {"mean_charges_e": {"Ba": 1.32, "Ir": -1.66, "P": -1.85, "Br": -0.85}, "mean_basin_volumes_Å3": {"Ba": 29.3, "Ir": 39.5, "P": 42.0, "Br": 43.0}}, "ground_state": {"method": "r²SCAN+rVV10", "program": "our DFT code", "energy_above_hull_meV_per_atom": 1, "magnetic_order": "none"}, "run_times": {"this_property": ["Our DFT code, r²SCAN+rVV10 single point with Bader charges (12 atoms, 100 k-points): 36 s on 16 vCPUs (Intel Xeon)."]}}